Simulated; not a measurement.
{"formula": "Ga4SbAs3", "space_group": "P-43m", "property": "point defect", "of": {"defect": "C on Sb's site"}, "method": {"name": "HSE06 supercell at one k-point, with the atoms relaxed from where r²SCAN+rVV10 left them after a search in PBEsol, and corrected for its size, with r²SCAN+rVV10's changes of energy in a larger supercell of 96 atoms", "program": "VASP 6.6.1, with our DFT code for the band gap and the permittivities, and pydefect 0.10.1 for the correction", "known_error": "Only two deep acceptors' levels were checked, which were 0.06 and 0.13 eV deeper than measured; those tests had no larger supercell and no relaxation in the hybrid."}, "notes": ["Charges from +1 to −1 were calculated, in a supercell of 48 atoms whose images lie 10.0 Å apart. There, at one mean-value k-point, away from Γ, VASP relaxed nine defect structures with PBEsol, and then, with r²SCAN+rVV10, the best at each charge that the defect held. A relaxation stops, often at its first step in the second functional, once it is predicted to gain under 4 meV more in the first or 8 meV in the second, and that gain is counted. One that runs out of steps may have up to 50 meV left. The size correction (after Kumagai and Oba) uses a static permittivity of 13.4, from our DFT code's perturbation theory with r²SCAN. That functional gives this crystal a direct gap of only 0.49 eV, so the permittivity is a rough one, from a coarse k-mesh that avoids the points of high symmetry.", "Only the nearest neighbours are listed, so longer bonds may be left out.", "A shallow level's depth isn't the hybrid's own, since the model takes its mass and permittivity from the study in r²SCAN.", "The remaining notes are on the crystal's structure and ground state.", "With spin–orbit coupling a gap in r²SCAN+rVV10 is usually too narrow, so it needn't be nearer the real one than the gap without."], "caution": "The crystal's structure or ground state is in some doubt; see the notes after the results.", "structure": {"cell": {"a": 5.764}, "sites": [["Ga", "4e", 0.2584, 0.2584, 0.2584], ["Sb", "1a", 0, 0, 0], ["As", "3c", 0, 0.5, 0.5]], "relaxed_in": "r²SCAN+rVV10", "starting_structure": "an ordered model of a disordered alloy, made by putting other elements into a structure from the Materials Project or the Crystallography Open Database and relaxing it with the learned potential PET-OMat"}, "values": {"host_band_gap_eV": 0.84, "stable_charges": [0, -1], "transition_levels": [{"charges": "0/-1", "above_valence_band_eV": 0.03, "below_conduction_band_eV": 0.81, "kind": "shallow acceptor"}]}, "ground_state": {"method": "r²SCAN+rVV10", "program": "our DFT code", "energy_above_hull_meV_per_atom": 29, "magnetic_order": "none"}, "notes_on_the_results": {"notes": ["VASP then relaxed the perfect cell and four of the defect's structures in HSE06, on the same lattice but without dispersion forces. The perfect cell's atoms moved by up to 0.01 Å, which gained 0.00 eV, and the defect's structures were given the same moves beforehand. The valence-band top is the perfect cell's highest level, moved by r²SCAN's step from its k-point to the true top. The gap of 0.84 eV is HSE06's by our DFT code on r²SCAN's structure, plus the 0.01 eV by which relaxing widened it at the cell's k-point. These values leave out spin–orbit coupling, which narrows the ground state's gap by 0.14 eV.", "With r²SCAN+rVV10, VASP also relaxed the states that are stable or nearly so in a larger supercell, of 96 atoms whose images lie 14.1 Å apart, and corrected them likewise. That changed their energies by −0.01 eV at −1. HSE06 wasn't run in that cell, and its energies at those charges are given the same changes.", "As the Fermi level rises through the gap, the defect's charge goes from 0 to −1. (0/−1) is shallow: no deeper state of its hole was found, and a hydrogen-like model with a calculated band mass of 0.37 free-electron masses binds it by roughly 0.028 eV. No positive state was found to be stable in the gap.", "Counting from the valence-band top, the study from r²SCAN+rVV10's energies, in HSE06's gap of 0.83 eV on r²SCAN's structure, has (0/−1) shallow, about 0.028 eV from the valence-band top by a hydrogen-like model.", "At a charge of −1, it has 4 Ga at 2.05 Å, where Sb had 4 Ga at 2.57 Å.", "The defect's own relaxation in HSE06 gained 0.01 eV at +1, 0.03 eV at 0 and 0.01 eV at −1.", "These further numbers aren't settled. Another state at a charge of 0 isn't counted, since some of the charge is in a band. If it is counted, then by HSE06's own states, at +1, 0 and −1, (0/−1) lies 0.39 eV inside the valence band. The energy of so spread a hole depends on the cell. At its one k-point, the perfect crystal's highest filled level lies 0.70 eV below the valence-band top, and the hole gains up to 0.11 eV by exchange with itself.", "The remaining notes are on the crystal's structure and ground state.", "In r²SCAN+rVV10, a gap as narrow as this crystal's is often half the real one, or less."]}, "run_times": {"this_property": ["Our DFT code, r²SCAN single point, 2 runs (8 atoms): 6 s (54 k-points) and 8 s (256 k-points) on 4 vCPUs (AMD EPYC).", "Our DFT code, r²SCAN single point with band energies, 3 runs (8 atoms): from 4 s (5×5×5 k-mesh, bands at 4 k-points) to 14 s (128 k-points, bands at 48 k-points) on 4 vCPUs (AMD EPYC), summing to 25 s.", "Our DFT code, HSE06 single point with band energies (8 atoms, 5×5×5 k-mesh, bands at 1 k-point): 26 s on 16 vCPUs (AMD EPYC).", "Our DFT code, r²SCAN DFPT permittivity and Born charges with their ground state (8 atoms, 54 k-points): 3.7 min on 4 vCPUs (Intel Xeon Platinum 8259CL).", "Our DFT code, r²SCAN DFPT Γ-point phonons with their ground state (8 atoms, 54 k-points): 6.3 min on 4 vCPUs (AMD EPYC 9R45).", "pydefect, finite-size charge corrections, 11 runs: 2 to 3 s each on 4 vCPUs, summing to 24 s.", "Its runs, timed or not, include those on the perfect crystal, and the semilocal search for the defect's structures."]}}